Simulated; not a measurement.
{"formula": "K2GeSi6O15", "space_group": "Cc", "property": "Bader charges", "method": {"name": "r²SCAN, with Bader's analysis of the density", "program": "our DFT code", "known_error": "In our tests on over 100 crystals, our DFT code's and VASP's mean charges of an element differed by 0.01 e in the median, and by about 0.3 e at most, in perchlorates, where our DFT code's match a calculation with all the electrons."}, "notes": ["Sites are numbered by element in the order of the structure's list, and are given only where an element's atoms differ by 0.05 e or more.", "A Bader charge is not an oxidation state: in a salt it's usually smaller, and in an alloy it also counts how the atoms share the space.", "Our own script averages the atoms' charges, and gives any maximum of the density on a bond between two like atoms of a non-metal or metalloid to those atoms.", "The remaining notes are on the crystal's structure and ground state.", "The gap in r²SCAN is typically 20 to 30% too narrow, by our tests."], "values": {"mean_charges_e": {"K": 0.9, "Ge": 2.67, "Si": 3.34, "O": -1.63}, "charges_of_unlike_sites_e": {"O1": -1.7, "O2": -1.69, "O3": -1.69, "O4": -1.54, "O5": -1.69, "O6": -1.55, "O7": -1.69, "O8": -1.69, "O9": -1.55, "O10": -1.69, "O11": -1.54, "O12": -1.55, "O13": -1.69, "O14": -1.55, "O15": -1.69}, "mean_basin_volumes_Å3": {"K": 20.9, "Ge": 5.8, "Si": 2.7, "O": 16.9}}, "structure": {"cell": {"a": 12.576, "b": 7.165, "c": 14.807, "beta": 106.89}, "sites": [["K", "4a", 0, 0.0579, 0], ["K", "4a", 0.0365, 0.3134, 0.3067], ["Ge", "4a", 0.2912, 0.2487, 0.8813], ["Si", "4a", 0.0575, 0.2253, 0.7313], ["Si", "4a", 0.2225, 0.4915, 0.5391], ["Si", "4a", 0.2253, 0.0372, 0.2142], ["Si", "4a", 0.2659, 0.0753, 0.5196], ["Si", "4a", 0.3296, 0.4126, 0.2494], ["Si", "4a", 0.4901, 0.0439, 0.0367], ["O", "4a", 0.0317, 0.342, 0.6341], ["O", "4a", 0.096, 0.0158, 0.7082], ["O", "4a", 0.0969, 0.4263, 0.025], ["O", "4a", 0.1494, 0.3325, 0.812], ["O", "4a", 0.2024, 0.2757, 0.5003], ["O", "4a", 0.224, 0.0463, 0.9258], ["O", "4a", 0.2347, 0.0292, 0.1066], ["O", "4a", 0.2353, 0.2547, 0.2484], ["O", "4a", 0.2929, 0.3915, 0.9866], ["O", "4a", 0.2909, 0.4755, 0.6501], ["O", "4a", 0.31, 0.1039, 0.7808], ["O", "4a", 0.3582, 0.4499, 0.8373], ["O", "4a", 0.4004, 0.1137, 0.5488], ["O", "4a", 0.439, 0.176, 0.9485], ["O", "4a", 0.4428, 0.2939, 0.2584]], "relaxed_in": "r²SCAN", "starting_structure": "a measured one from the Crystallography Open Database"}, "ground_state": {"method": "r²SCAN", "program": "our DFT code", "energy_above_hull_meV_per_atom": 0, "magnetic_order": "none"}, "run_times": {"this_property": ["Our DFT code, r²SCAN single point with Bader charges (48 atoms, 64 k-points): 43 s on 16 vCPUs (AMD EPYC)."]}}